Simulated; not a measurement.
{"formula": "Ba4Nb2O9", "space_group": "P6_3/m", "property": "orbital make-up of the electronic states", "method": {"name": "r²SCAN, with Löwdin's projections of the states", "program": "our DFT code", "known_error": "In our tests on 61 crystals, our DFT code and VASP agreed within 0.05 eV on a centre and 1 point on a share nine times in ten, but another choice of orbitals often changes a share by 10 to 60% of itself, and typically moves a centre by 0.1 eV, or by 0.3 for an early metal's d and 0.7 for a metal's p."}, "notes": ["Our DFT code projects the states on free atoms' orbitals, made orthogonal by Löwdin's method, and our own script averages over energy, so counts and shares are approximate.", "A shell's centre is the mean energy of the middle 80% of its filled states, over all its element's atoms, and its marks are the means around their 10% and 90% points. Its count includes its share of the bonds, so a formally empty shell has one too.", "What a shell has below the lowest energy that is counted, as in the 2s bands of N, O and F, is left out, so its count can be short.", "Energies are from the valence-band top, and states are counted down to −12 eV, or −17 for Ba 5p. A shell may have gaps between its marks, so its centre is a mean and needn't be a level. Weight in a distant band can pull a mark far out, and the centre too.", "The shares of the highest filled and the lowest empty state are means over any states that are degenerate with them. Those within 0.3 eV can differ, since a flatter band nearby can outweigh that state.", "The rest of the states lies in shells that aren't named, such as most elements' outer s, or in no orbital, as between the atoms. Most metals' empty p shells aren't projected on, so their neighbours' counts and shares take in part of that weight.", "The empty d shell of Ba is projected on for the shares, and not for the counts.", "The d shell of Ba is wide enough to take in part of the neighbours' states, so its weight in the filled states can be too high.", "These states are calculated without spin–orbit coupling, which would split Ba 5p.", "The remaining notes are on the crystal's structure and ground state.", "In a wide-gap oxide of Ti, V, Nb, Ta, Mo or W, the gap in r²SCAN is typically 0 to 15% below the measured edge of absorption, by our tests."], "structure": {"cell": {"a": 6.09, "c": 16.548}, "sites": [["Ba", "2a", 0, 0, 0.25], ["Ba", "2b", 0, 0, 0], ["Ba", "4f", "1/3", "2/3", 0.1352], ["Nb", "4f", "1/3", "2/3", 0.6591], ["O", "6h", 0.4731, 0.0431, 0.25], ["O", "12i", 0.1102, 0.3554, 0.6088]], "relaxed_in": "r²SCAN", "starting_structure": "a calculated one from the Materials Project"}, "values": {"filled_shells": {"Ba 5p": {"electrons_per_atom": 5.9, "centre_eV": -10.58, "lower_mark_eV": -11.0, "upper_mark_eV": -9.5}, "Nb 4d": {"electrons_per_atom": 2.6, "centre_eV": -3.02, "lower_mark_eV": -3.6, "upper_mark_eV": -2.2}, "O 2p": {"electrons_per_atom": 5.1, "centre_eV": -1.63, "lower_mark_eV": -3.3, "upper_mark_eV": -0.3}}, "shares_within_0.3_eV_of_the_valence_band_top_percent": {"O 2p": 93, "Ba 5d": 4, "the rest": 3}, "shares_within_0.3_eV_of_the_conduction_band_bottom_percent": {"Nb 4d": 53, "Ba 5d": 23, "O 2p": 17, "the rest": 7}, "shares_of_the_highest_filled_state_percent": {"O 2p": 94, "Ba 5d": 2, "the rest": 3}, "shares_of_the_lowest_empty_state_percent": {"Nb 4d": 47, "Ba 5d": 33, "O 2p": 11, "the rest": 9}}, "ground_state": {"method": "r²SCAN", "program": "our DFT code", "energy_above_hull_meV_per_atom": 0, "magnetic_order": "none"}, "notes_on_the_results": {"notes": ["The highest energy at which Ba 5p holds most of the states is −10.01 eV, and the next band begins 6.35 eV above that."]}, "run_times": {"this_property": ["Our DFT code, r²SCAN single point with density of states, 2 runs (30 atoms, 75 k-points, 484-point k-mesh for the density of states): 61 to 84 s each on 16 vCPUs (AMD EPYC).", "Of these, the runs added for the analysis of the shells used 16 vCPU-minutes.", "Of these, the runs added for the analysis of the band edges used 22 vCPU-minutes."]}}